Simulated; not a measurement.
{"formula": "CuRuF5", "space_group": "Imm2", "property": "electric field gradients and quadrupole couplings", "method": {"name": "r²SCAN", "program": "dft", "known_error": "In our tests on 74 crystals, none a known magnet or with a U, 83 quadrupole couplings lay typically 10% from the measured ones, but small ones can be far off, and in four salts with nearly degenerate d orbitals Fe's Mössbauer splittings were mostly 1.6 to 3 times too large."}, "notes": ["The gradients are for atoms at rest. Vzz is the tensor's principal value of largest size. A coupling is the size of eQVzz/h, for the isotope's tabulated quadrupole moment Q (Stone, IAEA, INDC(NDS)-0833, 2021). A site's number counts its element's sites in the structure's order.", "The gradients are those of the magnetic state, whose order, uneven filling of the orbitals or slight distortion can give a site a gradient or an asymmetry that the structure's symmetry forbids. Where it makes a site's atoms differ, the largest is given. An NQR line leaves out the hyperfine field of that order, which would split it.", "The remaining notes are on the crystal's structure and ground state.", "Without a U, r²SCAN can turn an insulating oxide or halide with moments into a metal.", "r²SCAN can give a metal moments that are too large, or that the real one lacks, and can choose the wrong order."], "caution": "Some of these results are doubtful; see the notes after them.", "structure": {"cell": {"a": 6.435, "b": 7.603, "c": 3.934}, "sites": [["Cu", "2a", 0, 0, 0], ["Ru", "2b", 0, 0.5, 0.0635], ["F", "2b", 0, 0.5, 0.5636], ["F", "4c", 0.199, 0, 0.5611], ["F", "4d", 0, 0.2446, 0.0835]], "relaxed_in": "r²SCAN", "starting_structure": "a calculated one from the Alexandria database"}, "values": {"sites": {"Cu": {"Vzz_1e21_V_per_m2": 8.48, "asymmetry": 0.42, "Vzz_axis": "along b (towards a neighbouring F)", "isotope": "63Cu", "quadrupole_coupling_size_MHz": 45.1, "highest_NQR_line_MHz": 23.2}, "Ru": {"Vzz_1e21_V_per_m2": -11.3, "asymmetry": 0.54, "isotope": "101Ru", "quadrupole_coupling_size_MHz": 125, "highest_NQR_line_MHz": 35.8}, "F1": {"Vzz_1e21_V_per_m2": 19.9, "asymmetry": 0.07}, "F2": {"Vzz_1e21_V_per_m2": 11.8, "asymmetry": 0.37}, "F3": {"Vzz_1e21_V_per_m2": 17.6, "asymmetry": 0.15}}}, "ground_state": {"method": "r²SCAN", "program": "dft", "energy_above_hull_meV_per_atom": 90, "magnetic_order": "ferromagnetic"}, "notes_on_the_results": {"notes": ["By Löwdin's projections, Cu's d orbitals hold 9.47 electrons, and dxy + dx²−y² − (dxz + dyz)/2 − dz² is +0.43, with z along the axis of Vzz. These counts move charge from anions to cations, so they compare only between sites with like neighbours, and to about 0.03 electron. A positive imbalance makes Vzz more positive, but uneven p orbitals, which aren't counted, often outweigh it.", "At Ru, F1, F2 and F3, a coarser mesh of k-points may change the gradient by up to a quarter, or by 0.04 × 10²¹ V/m² where it is small.", "The remaining notes are on the crystal's structure and ground state.", "The ground state leaves out spin–orbit coupling, which is strong on Ru, and can change or remove the moments, and with them the order and any gap."]}, "run_times": {"this_property": ["r²SCAN single point with electric field gradients, 2 runs (7 atoms, spin-polarised): 54 s (2,304 k-points) and 1.9 min (4,608 k-points) on 16 vCPUs (AMD EPYC).", "r²SCAN single point (7 atoms, 1,152 k-points, spin-polarised): 43 s on 16 vCPUs (AMD EPYC).", "Together these used 57 vCPU-minutes."]}}